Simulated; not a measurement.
{"material": "amorphous Be₀.₅Hf₀.₅O₀.₉₁N₀.₃₉ on GaN", "family": "amorphous insulators on GaN and silicon carbide", "design": {"channel": "GaN", "host": "Be", "guest": "Hf", "share": 0.5, "nitrogen": 0.3}, "what": "one periodic stack of amorphous Be₀.₅Hf₀.₅O₀.₉₁N₀.₃₉ and GaN(0001), with two interfaces", "formula": "Be28Ga120Hf28H18N144O57", "method": "Quenched from the melt with the learned potential PET-MAD, and partly relaxed in r²SCAN with the channel's inner planes held. The barriers use this stack's line-up, HSE06 edges for the channel, and dielectric-dependent PBE0 edges for the vibrating glass. The channel is two mirrored halves, whose backs are capped with hydrogen and face each other across a gap.", "check_against_measurements": {"summary": "Barriers for holes were compared with 18 photoemission values from three groups, mostly of simple oxides on GaN. A change of insulator within one group's values was 0.63 eV off, against 1.03 eV for predicting no change, but among the metal oxides alone it was hardly better than predicting no change. Barriers for electrons failed the same check (1.6 eV off, no better than no change), and oxynitrides, the interface's own dipole and the other properties are unchecked.", "properties": {"barrier for holes": {"bar": "missed, with an error in a change of 0.63 eV, where 0.5 was allowed and predicting no change gives 1.03", "least_change_taken_as_resolved": "0.65 eV"}}, "failed": {"barrier for electrons": "an error in a change of 1.63 eV, against a bar of 0.50 and 1.60 for predicting no change"}}, "known_limit": "Against 12 measured cases on GaN and SiC, ten of this method's conduction edges were within about 0.8 eV, as often high as low. MgO's was about 3 eV too low, and that of an oxide of Al and Ti 1.5 eV too high. So a change in the barrier for electrons between insulators was no better than predicting none.", "caveats": ["By our own rule, a cell is partly crystallised if its cations' strongest Bragg peak is over half a perfect crystal's. Glassy ones have 0.15 to 0.4 of it, and some lie between.", "The hybrid's gaps of these glasses can miss those of real films by about 2 eV either way. Silica's is 9.9 eV against a measured 8.9 (Afanas'ev and Stesmans, 2000), and MgO's barriers on GaN are 2.3 eV for holes and 0.1 for electrons, against a measured 1.2 and 2.8 (Supardan and colleagues, 2019)."], "against_photoemission": "This very pair wasn't compared. In the check's HfO₂ on GaN, the barrier for holes is 0.31 eV above the median of 2 series of measurements (whose values span 1.3 eV). Nitrogen moves the valence edge, and this design may miss by another amount.", "quench_ps": 13.8, "partly_crystallised": false, "strongest_bragg_peak_of_the_cations": 0.185, "barriers_ev": {"electrons": 1.714, "holes": -0.079}, "r2scan_gap_at_one_k_point_ev": 1.589, "largest_force_left_ev_angstrom": 0.081, "structure_from_learned_potential": {"lattice_angstrom": [[9.567, 5.524, 0.0], [-9.567, 5.524, 0.0], [0.0, 0.0, 44.961]], "sites_fractional": [["Ga", 0.0022, 0.5043, 0.6187], ["Ga", 0.1716, 0.8431, 0.6239], ["Ga", 0.0034, 0.0026, 0.6221], ["Ga", 0.168, 0.3356, 0.623], ["Ga", 0.3273, 0.6674, 0.6287], ["Ga", 0.3334, 0.173, 0.6261], ["Ga", 0.5007, 0.5077, 0.6262], ["Ga", 0.6726, 0.84, 0.6219], ["Ga", 0.5034, 0.9994, 0.6224], ["Ga", 0.6665, 0.3371, 0.6234], ["Ga", 0.8356, 0.6686, 0.6257], ["Ga", 0.8382, 0.1765, 0.6233], ["N", 0.1708, 0.6766, 0.6098], ["N", 0.3393, 0.0085, 0.6107], ["N", 0.1691, 0.1697, 0.6092], ["N", 0.3339, 0.5068, 0.611], ["N", 0.4972, 0.8293, 0.6105], ["N", 0.499, 0.3377, 0.6109], ["N", 0.6706, 0.6703, 0.6106], ["N", 0.8398, 0.0093, 0.6087], ["N", 0.6673, 0.1694, 0.61], ["N", 0.8318, 0.5019, 0.6089], ["N", 0.0015, 0.834, 0.61], ["N", 0.0041, 0.3376, 0.6078], ["Ga", 0.1692, 0.6692, 0.5662], ["Ga", 0.3341, 0.0018, 0.5665], ["Ga", 0.1675, 0.1673, 0.566], ["Ga", 0.3339, 0.5018, 0.5672], ["Ga", 0.4986, 0.8315, 0.5666], ["Ga", 0.4991, 0.3337, 0.5669], ["Ga", 0.6671, 0.6663, 0.5667], ["Ga", 0.8345, 0.0015, 0.5656], ["Ga", 0.667, 0.1673, 0.5661], ["Ga", 0.8322, 0.5003, 0.5657], ["Ga", 0.9998, 0.8326, 0.5663], ["Ga", 0.0006, 0.3329, 0.5651], ["N", 0.0, 0.5, 0.552], ["N", 0.1667, 0.8333, 0.552], ["N", 0.0, 0.0, 0.552], ["N", 0.1667, 0.3333, 0.552], ["N", 0.3333, 0.6667, 0.552], ["N", 0.3333, 0.1667, 0.552], ["N", 0.5, 0.5, 0.552], ["N", 0.6667, 0.8333, 0.552], ["N", 0.5, 0.0, 0.552], ["N", 0.6667, 0.3333, 0.552], ["N", 0.8333, 0.6667, 0.552], ["N", 0.8333, 0.1667, 0.552], ["Ga", 0.0, 0.5, 0.5085], ["Ga", 0.1667, 0.8333, 0.5085], ["Ga", 0.0, 0.0, 0.5085], ["Ga", 0.1667, 0.3333, 0.5085], ["Ga", 0.3333, 0.6667, 0.5085], ["Ga", 0.3333, 0.1667, 0.5085], ["Ga", 0.5, 0.5, 0.5085], ["Ga", 0.6667, 0.8333, 0.5085], ["Ga", 0.5, 0.0, 0.5085], ["Ga", 0.6667, 0.3333, 0.5085], ["Ga", 0.8333, 0.6667, 0.5085], ["Ga", 0.8333, 0.1667, 0.5085], ["N", 0.1667, 0.6667, 0.4943], ["N", 0.3333, 1.0, 0.4943], ["N", 0.1667, 0.1667, 0.4943], ["N", 0.3333, 0.5, 0.4943], ["N", 0.5, 0.8333, 0.4943], ["N", 0.5, 0.3333, 0.4943], ["N", 0.6667, 0.6667, 0.4943], ["N", 0.8333, 1.0, 0.4943], ["N", 0.6667, 0.1667, 0.4943], ["N", 0.8333, 0.5, 0.4943], ["N", 0.0, 0.8333, 0.4943], ["N", 1.0, 0.3333, 0.4943], ["Ga", 0.1667, 0.6667, 0.4507], ["Ga", 0.3333, 1.0, 0.4507], ["Ga", 0.1667, 0.1667, 0.4507], ["Ga", 0.3333, 0.5, 0.4507], ["Ga", 0.5, 0.8333, 0.4507], ["Ga", 0.5, 0.3333, 0.4507], ["Ga", 0.6667, 0.6667, 0.4507], ["Ga", 0.8333, 1.0, 0.4507], ["Ga", 0.6667, 0.1667, 0.4507], ["Ga", 0.8333, 0.5, 0.4507], ["Ga", 0.0, 0.8333, 0.4507], ["Ga", 1.0, 0.3333, 0.4507], ["N", 0.0, 0.5, 0.4365], ["N", 0.1667, 0.8333, 0.4365], ["N", 0.0, 0.0, 0.4365], ["N", 0.1667, 0.3333, 0.4365], ["N", 0.3333, 0.6667, 0.4365], ["N", 0.3333, 0.1667, 0.4365], ["N", 0.5, 0.5, 0.4365], ["N", 0.6667, 0.8333, 0.4365], ["N", 0.5, 0.0, 0.4365], ["N", 0.6667, 0.3333, 0.4365], ["N", 0.8333, 0.6667, 0.4365], ["N", 0.8333, 0.1667, 0.4365], ["Ga", 0.0, 0.5, 0.393], ["Ga", 0.1667, 0.8333, 0.393], ["Ga", 0.0, 0.0, 0.393], ["Ga", 0.1667, 0.3333, 0.393], ["Ga", 0.3333, 0.6667, 0.393], ["Ga", 0.3333, 0.1667, 0.393], ["Ga", 0.5, 0.5, 0.393], ["Ga", 0.6667, 0.8333, 0.393], ["Ga", 0.5, 0.0, 0.393], ["Ga", 0.6667, 0.3333, 0.393], ["Ga", 0.8333, 0.6667, 0.393], ["Ga", 0.8333, 0.1667, 0.393], ["N", 0.1667, 0.6667, 0.3787], ["N", 0.3333, 1.0, 0.3787], ["N", 0.1667, 0.1667, 0.3787], ["N", 0.3333, 0.5, 0.3787], ["N", 0.5, 0.8333, 0.3787], ["N", 0.5, 0.3333, 0.3787], ["N", 0.6667, 0.6667, 0.3787], ["N", 0.8333, 1.0, 0.3787], ["N", 0.6667, 0.1667, 0.3787], ["N", 0.8333, 0.5, 0.3787], ["N", 0.0, 0.8333, 0.3787], ["N", 1.0, 0.3333, 0.3787], ["H", 0.3333, 1.0, 0.3561], ["H", 0.1667, 0.1667, 0.3561], ["H", 0.3333, 0.5, 0.3561], ["H", 0.5, 0.8333, 0.3561], ["H", 0.6667, 0.6667, 0.3561], ["H", 0.6667, 0.1667, 0.3561], ["H", 0.8333, 0.5, 0.3561], ["H", 0.0, 0.8333, 0.3561], ["H", 1.0, 0.3333, 0.3561], ["Ga", 0.9967, 0.4982, 0.0026], ["Ga", 0.1683, 0.8357, 0.002], ["Ga", 0.0034, 0.997, 0.0003], ["Ga", 0.1674, 0.3369, 0.0031], ["Ga", 0.3309, 0.6643, 0.0013], ["Ga", 0.3361, 0.1672, 0.9963], ["Ga", 0.4989, 0.4975, 0.0011], ["Ga", 0.6713, 0.8285, 0.9969], ["Ga", 0.5027, 0.9975, 0.9987], ["Ga", 0.6665, 0.3305, 0.0017], ["Ga", 0.8381, 0.6658, 0.0001], ["Ga", 0.8256, 0.1565, 0.0016], ["N", 0.1647, 0.6657, 0.0152], ["N", 0.3367, 0.002, 0.0135], ["N", 0.1699, 0.168, 0.0133], ["N", 0.3341, 0.5009, 0.0153], ["N", 0.5034, 0.8298, 0.0129], ["N", 0.4989, 0.3305, 0.0138], ["N", 0.6693, 0.663, 0.0137], ["N", 0.8338, 0.9939, 0.0147], ["N", 0.664, 0.1629, 0.015], ["N", 0.8307, 0.4985, 0.0151], ["N", 0.0014, 0.832, 0.0155], ["N", 0.9941, 0.3288, 0.0146], ["Ga", 0.1667, 0.667, 0.0585], ["Ga", 0.3345, 0.0012, 0.0572], ["Ga", 0.1676, 0.1661, 0.0574], ["Ga", 0.334, 0.5007, 0.0586], ["Ga", 0.5015, 0.8334, 0.057], ["Ga", 0.4992, 0.3324, 0.0575], ["Ga", 0.6675, 0.667, 0.0573], ["Ga", 0.8331, 0.9983, 0.0577], ["Ga", 0.6661, 0.1658, 0.0582], ["Ga", 0.8327, 0.5004, 0.0584], ["Ga", 0.9999, 0.8331, 0.0584], ["Ga", 0.9987, 0.3323, 0.0584], ["N", 0.0, 0.5, 0.072], ["N", 0.1667, 0.8333, 0.072], ["N", 0.0, 0.0, 0.072], ["N", 0.1667, 0.3333, 0.072], ["N", 0.3333, 0.6667, 0.072], ["N", 0.3333, 0.1667, 0.072], ["N", 0.5, 0.5, 0.072], ["N", 0.6667, 0.8333, 0.072], ["N", 0.5, 0.0, 0.072], ["N", 0.6667, 0.3333, 0.072], ["N", 0.8333, 0.6667, 0.072], ["N", 0.8333, 0.1667, 0.072], ["Ga", 0.0, 0.5, 0.1155], ["Ga", 0.1667, 0.8333, 0.1155], ["Ga", 0.0, 0.0, 0.1155], ["Ga", 0.1667, 0.3333, 0.1155], ["Ga", 0.3333, 0.6667, 0.1155], ["Ga", 0.3333, 0.1667, 0.1155], ["Ga", 0.5, 0.5, 0.1155], ["Ga", 0.6667, 0.8333, 0.1155], ["Ga", 0.5, 0.0, 0.1155], ["Ga", 0.6667, 0.3333, 0.1155], ["Ga", 0.8333, 0.6667, 0.1155], ["Ga", 0.8333, 0.1667, 0.1155], ["N", 0.1667, 0.6667, 0.1298], ["N", 0.3333, 1.0, 0.1298], ["N", 0.1667, 0.1667, 0.1298], ["N", 0.3333, 0.5, 0.1298], ["N", 0.5, 0.8333, 0.1298], ["N", 0.5, 0.3333, 0.1298], ["N", 0.6667, 0.6667, 0.1298], ["N", 0.8333, 1.0, 0.1298], ["N", 0.6667, 0.1667, 0.1298], ["N", 0.8333, 0.5, 0.1298], ["N", 0.0, 0.8333, 0.1298], ["N", 1.0, 0.3333, 0.1298], ["Ga", 0.1667, 0.6667, 0.1733], ["Ga", 0.3333, 1.0, 0.1733], ["Ga", 0.1667, 0.1667, 0.1733], ["Ga", 0.3333, 0.5, 0.1733], ["Ga", 0.5, 0.8333, 0.1733], ["Ga", 0.5, 0.3333, 0.1733], ["Ga", 0.6667, 0.6667, 0.1733], ["Ga", 0.8333, 1.0, 0.1733], ["Ga", 0.6667, 0.1667, 0.1733], ["Ga", 0.8333, 0.5, 0.1733], ["Ga", 0.0, 0.8333, 0.1733], ["Ga", 1.0, 0.3333, 0.1733], ["N", 0.0, 0.5, 0.1875], ["N", 0.1667, 0.8333, 0.1875], ["N", 0.0, 0.0, 0.1875], ["N", 0.1667, 0.3333, 0.1875], ["N", 0.3333, 0.6667, 0.1875], ["N", 0.3333, 0.1667, 0.1875], ["N", 0.5, 0.5, 0.1875], ["N", 0.6667, 0.8333, 0.1875], ["N", 0.5, 0.0, 0.1875], ["N", 0.6667, 0.3333, 0.1875], ["N", 0.8333, 0.6667, 0.1875], ["N", 0.8333, 0.1667, 0.1875], ["Ga", 0.0, 0.5, 0.2311], ["Ga", 0.1667, 0.8333, 0.2311], ["Ga", 0.0, 0.0, 0.2311], ["Ga", 0.1667, 0.3333, 0.2311], ["Ga", 0.3333, 0.6667, 0.2311], ["Ga", 0.3333, 0.1667, 0.2311], ["Ga", 0.5, 0.5, 0.2311], ["Ga", 0.6667, 0.8333, 0.2311], ["Ga", 0.5, 0.0, 0.2311], ["Ga", 0.6667, 0.3333, 0.2311], ["Ga", 0.8333, 0.6667, 0.2311], ["Ga", 0.8333, 0.1667, 0.2311], ["N", 0.1667, 0.6667, 0.2453], ["N", 0.3333, 1.0, 0.2453], ["N", 0.1667, 0.1667, 0.2453], ["N", 0.3333, 0.5, 0.2453], ["N", 0.5, 0.8333, 0.2453], ["N", 0.5, 0.3333, 0.2453], ["N", 0.6667, 0.6667, 0.2453], ["N", 0.8333, 1.0, 0.2453], ["N", 0.6667, 0.1667, 0.2453], ["N", 0.8333, 0.5, 0.2453], ["N", 0.0, 0.8333, 0.2453], ["N", 1.0, 0.3333, 0.2453], ["H", 0.3333, 1.0, 0.268], ["H", 0.1667, 0.1667, 0.268], ["H", 0.3333, 0.5, 0.268], ["H", 0.5, 0.8333, 0.268], ["H", 0.6667, 0.6667, 0.268], ["H", 0.6667, 0.1667, 0.268], ["H", 0.8333, 0.5, 0.268], ["H", 0.0, 0.8333, 0.268], ["H", 1.0, 0.3333, 0.268], ["Hf", 0.1678, 0.0172, 0.9273], ["Be", 0.4678, 0.4686, 0.7967], ["N", 0.7615, 0.269, 0.7297], ["Hf", 0.6493, 0.4897, 0.6896], ["O", 0.2729, 0.7879, 0.7321], ["O", 0.5182, 0.9828, 0.6652], ["Be", 0.1122, 0.1161, 0.7236], ["Be", 0.163, 0.0155, 0.6767], ["O", 0.8507, 0.7693, 0.8077], ["O", 0.287, 0.6545, 0.9606], ["O", 0.0594, 0.9481, 0.8866], ["O", 0.124, 0.4391, 0.7641], ["N", 0.2461, 0.0394, 0.7736], ["Hf", 0.6747, 0.1786, 0.69], ["Be", 0.6801, 0.6771, 0.8205], ["O", 0.1631, 0.8322, 0.9595], ["Be", 0.9521, 0.5884, 0.6746], ["Hf", 0.6721, 0.9631, 0.9276], ["N", 0.3519, 0.1792, 0.9536], ["O", 0.6839, 0.8848, 0.8835], ["O", 0.0125, 0.992, 0.6643], ["Be", 0.201, 0.3846, 0.7873], ["Be", 0.1325, 0.5712, 0.6857], ["O", 0.4662, 0.0683, 0.7159], ["N", 0.1673, 0.1925, 0.914], ["O", 0.0241, 0.7674, 0.7512], ["N", 0.454, 0.1341, 0.8316], ["O", 0.8218, 0.4462, 0.911], ["O", 0.9812, 0.3202, 0.9157], ["Hf", 0.6557, 0.0709, 0.7537], ["O", 0.7007, 0.89, 0.7576], ["N", 0.0044, 0.9848, 0.9575], ["Hf", 0.3362, 0.8638, 0.6908], ["N", 0.5835, 0.258, 0.7727], ["Be", 0.6816, 0.0023, 0.8637], ["O", 0.9748, 0.6313, 0.8207], ["Be", 0.3689, 0.5538, 0.7502], ["O", 0.3452, 0.5149, 0.7166], ["O", 0.2581, 0.2285, 0.7299], ["N", 0.4957, 0.5049, 0.6683], ["Be", 0.986, 0.5867, 0.8931], ["O", 0.0515, 0.6617, 0.7019], ["Be", 0.2559, 0.2764, 0.8265], ["O", 0.0072, 0.4995, 0.66], ["Hf", 0.8275, 0.6221, 0.7722], ["N", 0.9036, 0.6543, 0.875], ["O", 0.5232, 0.7762, 0.7032], ["Hf", 0.1463, 0.5008, 0.9324], ["Be", 0.91, 0.5387, 0.8493], ["O", 0.9873, 0.9869, 0.768], ["Hf", 0.4582, 0.0393, 0.8691], ["N", 0.9825, 0.1423, 0.7234], ["O", 0.9773, 0.5135, 0.961], ["N", 0.296, 0.6741, 0.6717], ["Hf", 0.3382, 0.8366, 0.9366], ["O", 0.4178, 0.3575, 0.8219], ["Hf", 0.8414, 0.2957, 0.8824], ["Be", 0.106, 0.933, 0.753], ["Be", 0.0248, 0.6839, 0.9489], ["Be", 0.4975, 0.7896, 0.831], ["O", 0.687, 0.3288, 0.9601], ["O", 0.4718, 0.9491, 0.7744], ["Be", 0.3996, 0.6376, 0.6938], ["N", 0.5083, 0.9937, 0.9562], ["N", 0.6925, 0.0172, 0.7101], ["Hf", 0.6917, 0.5124, 0.8846], ["Hf", 0.3324, 0.9633, 0.8041], ["N", 0.6308, 0.799, 0.8117], ["Be", 0.5998, 0.9024, 0.6812], ["Be", 0.6632, 0.8564, 0.7221], ["Hf", 0.3229, 0.351, 0.6914], ["O", 0.4851, 0.5028, 0.9601], ["N", 0.8467, 0.6456, 0.6679], ["Be", 0.1151, 0.7205, 0.7327], ["O", 0.8425, 0.1394, 0.8584], ["Hf", 0.0031, 0.1679, 0.9428], ["O", 0.2023, 0.891, 0.8396], ["Be", 0.8866, 0.9915, 0.7417], ["Hf", 0.0156, 0.1028, 0.8754], ["Hf", 0.4152, 0.181, 0.743], ["Hf", 0.2008, 0.478, 0.8589], ["Be", 0.8594, 0.8281, 0.9527], ["O", 0.5914, 0.5921, 0.9114], ["N", 0.8552, 0.2089, 0.6658], ["O", 0.8811, 0.6943, 0.9578], ["N", 0.5221, 0.9306, 0.8473], ["Hf", 0.9997, 0.8151, 0.8452], ["N", 0.6957, 0.8063, 0.9545], ["Hf", 0.0759, 0.5562, 0.7951], ["O", 0.1525, 0.3582, 0.9617], ["N", 0.8841, 0.4741, 0.7717], ["Hf", 0.9681, 0.3118, 0.7386], ["O", 0.4697, 0.7952, 0.9146], ["Be", 0.5724, 0.7828, 0.778], ["O", 0.1083, 0.9723, 0.7154], ["O", 0.291, 0.167, 0.6674], ["Hf", 0.3739, 0.3519, 0.9257], ["O", 0.8114, 0.1197, 0.9606], ["O", 0.7073, 0.89, 0.6612], ["O", 0.1507, 0.3316, 0.6646], ["O", 0.1058, 0.6606, 0.9182], ["O", 0.4332, 0.7051, 0.762], ["O", 0.9607, 0.9869, 0.8373], ["O", 0.4988, 0.3433, 0.7141], ["O", 0.2349, 0.7467, 0.7885], ["Hf", 0.5234, 0.6915, 0.8819], ["O", 0.1794, 0.2796, 0.8559], ["Hf", 0.8317, 0.9578, 0.802], ["Be", 0.7403, 0.3494, 0.7574], ["O", 0.7387, 0.3953, 0.8504], ["Be", 0.3553, 0.7901, 0.7625], ["O", 0.2903, 0.4958, 0.905], ["N", 0.0166, 0.4852, 0.8677], ["O", 0.1515, 0.4491, 0.8161], ["O", 0.6341, 0.5385, 0.7964], ["O", 0.6399, 0.6165, 0.8545], ["N", 0.6363, 0.1238, 0.8985], ["Be", 0.0149, 0.3504, 0.6733], ["Be", 0.8275, 0.4303, 0.9449], ["Be", 0.1443, 0.105, 0.7814], ["O", 0.8249, 0.13, 0.7795], ["Hf", 0.5334, 0.1855, 0.9322], ["O", 0.0627, 0.4293, 0.7047], ["N", 0.7586, 0.6053, 0.7288], ["O", 0.1612, 0.228, 0.7985], ["O", 0.8777, 0.0535, 0.9103], ["N", 0.3846, 0.6452, 0.8493], ["N", 0.51, 0.3176, 0.9026], ["Be", 0.5956, 0.6411, 0.9443], ["O", 0.2008, 0.8938, 0.6662], ["O", 0.3599, 0.4572, 0.7757], ["Hf", 0.8771, 0.0487, 0.6838], ["Hf", 0.5802, 0.3211, 0.8162], ["Hf", 0.9178, 0.7645, 0.7066], ["O", 0.331, 0.9831, 0.9086], ["O", 0.6623, 0.3348, 0.6659], ["O", 0.8206, 0.8748, 0.7146]]}, "structure_after_r2scan": {"lattice_angstrom": [[9.567, 5.524, 0.0], [-9.567, 5.524, 0.0], [0.0, 0.0, 44.961]], "sites_fractional": [["Ga", 0.9993, 0.5005, 0.619], ["Ga", 0.1677, 0.8392, 0.6239], ["Ga", 0.0003, 0.9996, 0.6221], ["Ga", 0.1649, 0.3319, 0.6232], ["Ga", 0.3238, 0.6631, 0.629], ["Ga", 0.33, 0.1687, 0.6262], ["Ga", 0.4977, 0.5026, 0.6264], ["Ga", 0.6691, 0.8362, 0.6218], ["Ga", 0.499, 0.9943, 0.6228], ["Ga", 0.6634, 0.3326, 0.6234], ["Ga", 0.8323, 0.6645, 0.6263], ["Ga", 0.8352, 0.1723, 0.6236], ["N", 0.1675, 0.6729, 0.6098], ["N", 0.336, 0.0046, 0.6105], ["N", 0.1666, 0.1668, 0.6091], ["N", 0.331, 0.5028, 0.611], ["N", 0.494, 0.8256, 0.6102], ["N", 0.4963, 0.3333, 0.6107], ["N", 0.6678, 0.6667, 0.6106], ["N", 0.837, 0.0057, 0.6085], ["N", 0.6638, 0.1649, 0.61], ["N", 0.829, 0.4982, 0.609], ["N", 0.9982, 0.8307, 0.6099], ["N", 0.0014, 0.3344, 0.6078], ["Ga", 0.1688, 0.6688, 0.5664], ["Ga", 0.3339, 0.0016, 0.5667], ["Ga", 0.1672, 0.1671, 0.5661], ["Ga", 0.3335, 0.5014, 0.5674], ["Ga", 0.4981, 0.831, 0.5667], ["Ga", 0.4987, 0.3332, 0.5671], ["Ga", 0.6668, 0.6658, 0.567], ["Ga", 0.8343, 0.0013, 0.5658], ["Ga", 0.6665, 0.1666, 0.5663], ["Ga", 0.8319, 0.5001, 0.5659], ["Ga", 0.9993, 0.8321, 0.5665], ["Ga", 0.0005, 0.3326, 0.5653], ["N", 0.0, 0.5, 0.552], ["N", 0.1667, 0.8333, 0.552], ["N", 0.0, 0.0, 0.552], ["N", 0.1667, 0.3333, 0.552], ["N", 0.3333, 0.6667, 0.552], ["N", 0.3333, 0.1667, 0.552], ["N", 0.5, 0.5, 0.552], ["N", 0.6667, 0.8333, 0.552], ["N", 0.5, 0.0, 0.552], ["N", 0.6667, 0.3333, 0.552], ["N", 0.8333, 0.6667, 0.552], ["N", 0.8333, 0.1667, 0.552], ["Ga", 0.0, 0.5, 0.5085], ["Ga", 0.1667, 0.8333, 0.5085], ["Ga", 0.0, 0.0, 0.5085], ["Ga", 0.1667, 0.3333, 0.5085], ["Ga", 0.3333, 0.6667, 0.5085], ["Ga", 0.3333, 0.1667, 0.5085], ["Ga", 0.5, 0.5, 0.5085], ["Ga", 0.6667, 0.8333, 0.5085], ["Ga", 0.5, 0.0, 0.5085], ["Ga", 0.6667, 0.3333, 0.5085], ["Ga", 0.8333, 0.6667, 0.5085], ["Ga", 0.8333, 0.1667, 0.5085], ["N", 0.1667, 0.6667, 0.4943], ["N", 0.3333, 1.0, 0.4943], ["N", 0.1667, 0.1667, 0.4943], ["N", 0.3333, 0.5, 0.4943], ["N", 0.5, 0.8333, 0.4943], ["N", 0.5, 0.3333, 0.4943], ["N", 0.6667, 0.6667, 0.4943], ["N", 0.8333, 1.0, 0.4943], ["N", 0.6667, 0.1667, 0.4943], ["N", 0.8333, 0.5, 0.4943], ["N", 0.0, 0.8333, 0.4943], ["N", 1.0, 0.3333, 0.4943], ["Ga", 0.1667, 0.6667, 0.4507], ["Ga", 0.3333, 1.0, 0.4507], ["Ga", 0.1667, 0.1667, 0.4507], ["Ga", 0.3333, 0.5, 0.4507], ["Ga", 0.5, 0.8333, 0.4507], ["Ga", 0.5, 0.3333, 0.4507], ["Ga", 0.6667, 0.6667, 0.4507], ["Ga", 0.8333, 1.0, 0.4507], ["Ga", 0.6667, 0.1667, 0.4507], ["Ga", 0.8333, 0.5, 0.4507], ["Ga", 0.0, 0.8333, 0.4507], ["Ga", 1.0, 0.3333, 0.4507], ["N", 0.0, 0.5, 0.4365], ["N", 0.1667, 0.8333, 0.4365], ["N", 0.0, 0.0, 0.4365], ["N", 0.1667, 0.3333, 0.4365], ["N", 0.3333, 0.6667, 0.4365], ["N", 0.3333, 0.1667, 0.4365], ["N", 0.5, 0.5, 0.4365], ["N", 0.6667, 0.8333, 0.4365], ["N", 0.5, 0.0, 0.4365], ["N", 0.6667, 0.3333, 0.4365], ["N", 0.8333, 0.6667, 0.4365], ["N", 0.8333, 0.1667, 0.4365], ["Ga", 0.0, 0.5, 0.393], ["Ga", 0.1667, 0.8333, 0.393], ["Ga", 0.0, 0.0, 0.393], ["Ga", 0.1667, 0.3333, 0.393], ["Ga", 0.3333, 0.6667, 0.393], ["Ga", 0.3333, 0.1667, 0.393], ["Ga", 0.5, 0.5, 0.393], ["Ga", 0.6667, 0.8333, 0.393], ["Ga", 0.5, 0.0, 0.393], ["Ga", 0.6667, 0.3333, 0.393], ["Ga", 0.8333, 0.6667, 0.393], ["Ga", 0.8333, 0.1667, 0.393], ["N", 0.1667, 0.6667, 0.3787], ["N", 0.3333, 1.0, 0.3787], ["N", 0.1667, 0.1667, 0.3787], ["N", 0.3333, 0.5, 0.3787], ["N", 0.5, 0.8333, 0.3787], ["N", 0.5, 0.3333, 0.3787], ["N", 0.6667, 0.6667, 0.3787], ["N", 0.8333, 1.0, 0.3787], ["N", 0.6667, 0.1667, 0.3787], ["N", 0.8333, 0.5, 0.3787], ["N", 0.0, 0.8333, 0.3787], ["N", 1.0, 0.3333, 0.3787], ["H", 0.3333, 1.0, 0.3561], ["H", 0.1667, 0.1667, 0.3561], ["H", 0.3333, 0.5, 0.3561], ["H", 0.5, 0.8333, 0.3561], ["H", 0.6667, 0.6667, 0.3561], ["H", 0.6667, 0.1667, 0.3561], ["H", 0.8333, 0.5, 0.3561], ["H", 0.0, 0.8333, 0.3561], ["H", 1.0, 0.3333, 0.3561], ["Ga", 0.9973, 0.5, 0.0017], ["Ga", 0.1683, 0.8365, 0.0011], ["Ga", 0.0046, 0.9986, 0.9996], ["Ga", 0.1692, 0.3392, 0.0029], ["Ga", 0.3324, 0.6669, 0.0012], ["Ga", 0.3391, 0.1693, 0.995], ["Ga", 0.5003, 0.4995, 0.0005], ["Ga", 0.6725, 0.8298, 0.997], ["Ga", 0.5051, 0.0013, 0.998], ["Ga", 0.6669, 0.3319, 0.0028], ["Ga", 0.8388, 0.6668, 0.9994], ["Ga", 0.8269, 0.1582, 0.0015], ["N", 0.165, 0.6669, 0.015], ["N", 0.3371, 0.0029, 0.013], ["N", 0.1718, 0.1701, 0.0129], ["N", 0.3358, 0.5033, 0.0152], ["N", 0.5046, 0.8324, 0.0129], ["N", 0.499, 0.3323, 0.0139], ["N", 0.6705, 0.664, 0.0137], ["N", 0.8355, 0.9956, 0.0147], ["N", 0.6659, 0.1646, 0.0154], ["N", 0.8329, 0.501, 0.0152], ["N", 0.002, 0.833, 0.0151], ["N", 0.9958, 0.3314, 0.0144], ["Ga", 0.1666, 0.6672, 0.0581], ["Ga", 0.3346, 0.0015, 0.0568], ["Ga", 0.1679, 0.1662, 0.057], ["Ga", 0.3343, 0.5011, 0.0584], ["Ga", 0.5018, 0.834, 0.0568], ["Ga", 0.4986, 0.3325, 0.0574], ["Ga", 0.6677, 0.667, 0.0571], ["Ga", 0.8333, 0.9984, 0.0575], ["Ga", 0.666, 0.1655, 0.0583], ["Ga", 0.8332, 0.501, 0.0583], ["Ga", 1.0, 0.8332, 0.058], ["Ga", 0.9987, 0.3327, 0.0581], ["N", 0.0, 0.5, 0.072], ["N", 0.1667, 0.8333, 0.072], ["N", 0.0, 0.0, 0.072], ["N", 0.1667, 0.3333, 0.072], ["N", 0.3333, 0.6667, 0.072], ["N", 0.3333, 0.1667, 0.072], ["N", 0.5, 0.5, 0.072], ["N", 0.6667, 0.8333, 0.072], ["N", 0.5, 0.0, 0.072], ["N", 0.6667, 0.3333, 0.072], ["N", 0.8333, 0.6667, 0.072], ["N", 0.8333, 0.1667, 0.072], ["Ga", 0.0, 0.5, 0.1155], ["Ga", 0.1667, 0.8333, 0.1155], ["Ga", 0.0, 0.0, 0.1155], ["Ga", 0.1667, 0.3333, 0.1155], ["Ga", 0.3333, 0.6667, 0.1155], ["Ga", 0.3333, 0.1667, 0.1155], ["Ga", 0.5, 0.5, 0.1155], ["Ga", 0.6667, 0.8333, 0.1155], ["Ga", 0.5, 0.0, 0.1155], ["Ga", 0.6667, 0.3333, 0.1155], ["Ga", 0.8333, 0.6667, 0.1155], ["Ga", 0.8333, 0.1667, 0.1155], ["N", 0.1667, 0.6667, 0.1298], ["N", 0.3333, 1.0, 0.1298], ["N", 0.1667, 0.1667, 0.1298], ["N", 0.3333, 0.5, 0.1298], ["N", 0.5, 0.8333, 0.1298], ["N", 0.5, 0.3333, 0.1298], ["N", 0.6667, 0.6667, 0.1298], ["N", 0.8333, 1.0, 0.1298], ["N", 0.6667, 0.1667, 0.1298], ["N", 0.8333, 0.5, 0.1298], ["N", 0.0, 0.8333, 0.1298], ["N", 1.0, 0.3333, 0.1298], ["Ga", 0.1667, 0.6667, 0.1733], ["Ga", 0.3333, 1.0, 0.1733], ["Ga", 0.1667, 0.1667, 0.1733], ["Ga", 0.3333, 0.5, 0.1733], ["Ga", 0.5, 0.8333, 0.1733], ["Ga", 0.5, 0.3333, 0.1733], ["Ga", 0.6667, 0.6667, 0.1733], ["Ga", 0.8333, 1.0, 0.1733], ["Ga", 0.6667, 0.1667, 0.1733], ["Ga", 0.8333, 0.5, 0.1733], ["Ga", 0.0, 0.8333, 0.1733], ["Ga", 1.0, 0.3333, 0.1733], ["N", 0.0, 0.5, 0.1875], ["N", 0.1667, 0.8333, 0.1875], ["N", 0.0, 0.0, 0.1875], ["N", 0.1667, 0.3333, 0.1875], ["N", 0.3333, 0.6667, 0.1875], ["N", 0.3333, 0.1667, 0.1875], ["N", 0.5, 0.5, 0.1875], ["N", 0.6667, 0.8333, 0.1875], ["N", 0.5, 0.0, 0.1875], ["N", 0.6667, 0.3333, 0.1875], ["N", 0.8333, 0.6667, 0.1875], ["N", 0.8333, 0.1667, 0.1875], ["Ga", 0.0, 0.5, 0.2311], ["Ga", 0.1667, 0.8333, 0.2311], ["Ga", 0.0, 0.0, 0.2311], ["Ga", 0.1667, 0.3333, 0.2311], ["Ga", 0.3333, 0.6667, 0.2311], ["Ga", 0.3333, 0.1667, 0.2311], ["Ga", 0.5, 0.5, 0.2311], ["Ga", 0.6667, 0.8333, 0.2311], ["Ga", 0.5, 0.0, 0.2311], ["Ga", 0.6667, 0.3333, 0.2311], ["Ga", 0.8333, 0.6667, 0.2311], ["Ga", 0.8333, 0.1667, 0.2311], ["N", 0.1667, 0.6667, 0.2453], ["N", 0.3333, 1.0, 0.2453], ["N", 0.1667, 0.1667, 0.2453], ["N", 0.3333, 0.5, 0.2453], ["N", 0.5, 0.8333, 0.2453], ["N", 0.5, 0.3333, 0.2453], ["N", 0.6667, 0.6667, 0.2453], ["N", 0.8333, 1.0, 0.2453], ["N", 0.6667, 0.1667, 0.2453], ["N", 0.8333, 0.5, 0.2453], ["N", 0.0, 0.8333, 0.2453], ["N", 1.0, 0.3333, 0.2453], ["H", 0.3333, 1.0, 0.268], ["H", 0.1667, 0.1667, 0.268], ["H", 0.3333, 0.5, 0.268], ["H", 0.5, 0.8333, 0.268], ["H", 0.6667, 0.6667, 0.268], ["H", 0.6667, 0.1667, 0.268], ["H", 0.8333, 0.5, 0.268], ["H", 0.0, 0.8333, 0.268], ["H", 1.0, 0.3333, 0.268], ["Hf", 0.1711, 0.0182, 0.9264], ["Be", 0.4645, 0.4452, 0.7964], ["N", 0.7507, 0.2556, 0.7292], ["Hf", 0.6426, 0.4778, 0.6902], ["O", 0.2661, 0.7745, 0.7324], ["O", 0.5061, 0.9707, 0.665], ["Be", 0.1017, 0.1062, 0.7244], ["Be", 0.1546, 0.0076, 0.6767], ["O", 0.8434, 0.7603, 0.8059], ["O", 0.2918, 0.6611, 0.9607], ["O", 0.0519, 0.9402, 0.8869], ["O", 0.1287, 0.4354, 0.7641], ["N", 0.238, 0.027, 0.7725], ["Hf", 0.667, 0.1677, 0.69], ["Be", 0.6727, 0.6627, 0.8189], ["O", 0.1627, 0.8312, 0.9588], ["Be", 0.9476, 0.5812, 0.675], ["Hf", 0.6791, 0.9665, 0.9284], ["N", 0.3595, 0.1818, 0.9523], ["O", 0.7025, 0.8822, 0.8874], ["O", 0.0075, 0.99, 0.6638], ["Be", 0.1973, 0.3711, 0.7876], ["Be", 0.1258, 0.5627, 0.6861], ["O", 0.4536, 0.0558, 0.7159], ["N", 0.1675, 0.1917, 0.9138], ["O", 0.0179, 0.7557, 0.7512], ["N", 0.4584, 0.0996, 0.8313], ["O", 0.7826, 0.4048, 0.9121], ["O", 0.9895, 0.3321, 0.9146], ["Hf", 0.6456, 0.0579, 0.7538], ["O", 0.693, 0.8789, 0.7566], ["N", 0.0068, 0.9876, 0.9569], ["Hf", 0.3248, 0.8559, 0.6913], ["N", 0.5779, 0.2405, 0.7728], ["Be", 0.6951, 0.9939, 0.8665], ["O", 0.9513, 0.6156, 0.8184], ["Be", 0.35, 0.5343, 0.7511], ["O", 0.3331, 0.5024, 0.7167], ["O", 0.2494, 0.2173, 0.7295], ["N", 0.4903, 0.4917, 0.6681], ["Be", 0.0217, 0.6082, 0.8869], ["O", 0.0494, 0.6548, 0.7018], ["Be", 0.2486, 0.2567, 0.8259], ["O", 0.0016, 0.4923, 0.66], ["Hf", 0.8262, 0.6047, 0.7738], ["N", 0.9025, 0.6427, 0.8752], ["O", 0.5183, 0.762, 0.7027], ["Hf", 0.1538, 0.5059, 0.9321], ["Be", 0.8972, 0.5263, 0.8482], ["O", 0.9806, 0.9747, 0.7669], ["Hf", 0.4618, 0.0093, 0.8697], ["N", 0.9717, 0.1343, 0.7242], ["O", 0.9774, 0.5161, 0.9598], ["N", 0.2884, 0.666, 0.6718], ["Hf", 0.3445, 0.8446, 0.9371], ["O", 0.4101, 0.327, 0.8208], ["Hf", 0.8406, 0.295, 0.8818], ["Be", 0.0973, 0.9207, 0.7521], ["Be", 0.025, 0.6832, 0.9474], ["Be", 0.492, 0.7675, 0.829], ["O", 0.6877, 0.3326, 0.9621], ["O", 0.4607, 0.9321, 0.7744], ["Be", 0.388, 0.6286, 0.695], ["N", 0.5154, 0.002, 0.9558], ["N", 0.6812, 0.0048, 0.7095], ["Hf", 0.6875, 0.5129, 0.8845], ["Hf", 0.3149, 0.9429, 0.8025], ["N", 0.6232, 0.7815, 0.8095], ["Be", 0.5904, 0.8909, 0.6813], ["Be", 0.6559, 0.8457, 0.7215], ["Hf", 0.3154, 0.342, 0.6917], ["O", 0.488, 0.5063, 0.9596], ["N", 0.8408, 0.6371, 0.6683], ["Be", 0.1079, 0.7056, 0.7335], ["O", 0.8429, 0.1357, 0.8584], ["Hf", 0.0096, 0.174, 0.9426], ["O", 0.1788, 0.874, 0.8366], ["Be", 0.8775, 0.9784, 0.7415], ["Hf", 0.0108, 0.0941, 0.8751], ["Hf", 0.4087, 0.1712, 0.7431], ["Hf", 0.1991, 0.4631, 0.8587], ["Be", 0.8619, 0.8302, 0.9522], ["O", 0.5942, 0.6, 0.9105], ["N", 0.8499, 0.2013, 0.6657], ["O", 0.8821, 0.6954, 0.957], ["N", 0.5315, 0.8923, 0.8526], ["Hf", 0.9814, 0.8024, 0.8446], ["N", 0.6983, 0.8082, 0.955], ["Hf", 0.067, 0.5365, 0.7978], ["O", 0.1579, 0.3642, 0.9617], ["N", 0.8865, 0.4543, 0.7706], ["Hf", 0.9622, 0.3095, 0.7401], ["O", 0.4697, 0.7999, 0.914], ["Be", 0.5646, 0.7652, 0.7762], ["O", 0.0994, 0.9626, 0.7151], ["O", 0.2845, 0.1587, 0.6671], ["Hf", 0.3742, 0.3545, 0.9251], ["O", 0.8167, 0.1245, 0.9609], ["O", 0.7001, 0.8846, 0.6608], ["O", 0.1464, 0.327, 0.6646], ["O", 0.1108, 0.6607, 0.9163], ["O", 0.4228, 0.6882, 0.7615], ["O", 0.946, 0.9746, 0.8372], ["O", 0.4923, 0.3332, 0.7145], ["O", 0.2233, 0.7275, 0.7889], ["Hf", 0.5211, 0.7012, 0.8804], ["O", 0.1783, 0.2639, 0.8557], ["Hf", 0.8218, 0.9445, 0.801], ["Be", 0.7338, 0.335, 0.7572], ["O", 0.7354, 0.3833, 0.8505], ["Be", 0.3459, 0.7729, 0.7627], ["O", 0.2943, 0.498, 0.9044], ["N", 0.0179, 0.4856, 0.8639], ["O", 0.1446, 0.4258, 0.8163], ["O", 0.6306, 0.5196, 0.7969], ["O", 0.6424, 0.6147, 0.8535], ["N", 0.6375, 0.1144, 0.8974], ["Be", 0.0079, 0.3427, 0.6737], ["Be", 0.8248, 0.4263, 0.945], ["Be", 0.1341, 0.089, 0.7811], ["O", 0.8136, 0.1167, 0.7801], ["Hf", 0.5527, 0.2037, 0.9297], ["O", 0.0533, 0.4202, 0.705], ["N", 0.755, 0.5899, 0.73], ["O", 0.1532, 0.212, 0.7981], ["O", 0.8831, 0.0695, 0.9106], ["N", 0.3776, 0.6247, 0.847], ["N", 0.5054, 0.3204, 0.9011], ["Be", 0.5974, 0.6441, 0.9434], ["O", 0.1919, 0.886, 0.6657], ["O", 0.3568, 0.4412, 0.7761], ["Hf", 0.8698, 0.0406, 0.6845], ["Hf", 0.5727, 0.2929, 0.8172], ["Hf", 0.9092, 0.7518, 0.7079], ["O", 0.3281, 0.9753, 0.9067], ["O", 0.6565, 0.3255, 0.6655], ["O", 0.8131, 0.8636, 0.714]]}, "definitions": "The barrier for holes is the channel's valence edge less the insulator's, and that for electrons is the insulator's conduction edge less the channel's. By our own rule, the glass's valence edge passes over one filled level for every 20 anions, which in oxides usually puts it 0.2 to 0.7 eV under the highest, and with nitrogen can put it further. Its conduction edge passes over up to as many empty levels that are spread over fewer than ten atoms.", "run_times": ["r²SCAN and HSE06 on the channel's crystal (4 atoms): 11 s on 16 vCPUs (Intel Xeon).", "melt, quench and vibrations of the glass with PET-MAD, 6 runs (120 atoms): 2,384 to 2,789 s each on 4 vCPUs (AMD EPYC).", "r²SCAN relaxation of the glass in the DFT code, 6 runs (120 atoms): 161 to 2,088 s each on 16 vCPUs (AMD EPYC, Intel Xeon).", "levels of the glass in the DFT code, once with HSE06 and twice with dielectric-dependent PBE0, 6 runs (120 atoms): 482 to 999 s each on 16 vCPUs (AMD EPYC, Intel Xeon).", "melt and quench of the insulator on the channel with PET-MAD, 10 runs (305 atoms): 638 to 2,749 s each on 16 vCPUs (AMD EPYC, Intel Xeon).", "r²SCAN relaxation of the stack in the DFT code, 10 runs (395 atoms): 361 to 945 s each on 16 vCPUs (AMD EPYC, Intel Xeon)."]}